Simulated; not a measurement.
{"series": "Ions by the loss of OSiMe3 from Al(OSiMe3)X, in the gas", "what_changes": "the ligand X", "about": "These values are gathered from the members' own records, and the series may have further members that aren't given here. A pair of members is compared in the methods that have both. The methods disagree on it if two put it in opposite orders, each by more than any stated margin, and it's otherwise too close to tell if one is within that margin. Signs are counted likewise. A percentage is null where the mean size is within the margin. Agreement between methods doesn't show that they're right.", "quantities": [{"quantity": "the threshold at 0 K of dissociative attachment, with the electron on what is lost, in eV", "methods_and_checks": ["A threshold is the least energy that an electron has to bring for the parts at rest, with no barrier or resonance calculated, and a negative one means that the step gives out energy. Single points in PySCF, in a triple-zeta basis with diffuse functions (quadruple zeta for CCSD(T)), on ωB97X-D3(BJ) structures, with a shared spin–orbit shift and, unless the value is vertical, zero-point energy. A member may never have been made. Each ion has the lowest form that any start reached. Other isomers weren't searched for, and may lie lower. Thresholds of attachment aren't checked against measurements."], "members": [{"member": "e⁻ + AlH(OSiMe3) → AlH + OSiMe3⁻ (X = H)", "ωB97M-V": 1.21, "PBE0-D3(BJ)": 1.52, "r²SCAN-D4": 1.66, "B2GP-PLYP-D3(BJ)": 1.45, "CCSD(T)": 1.28}, {"member": "e⁻ + AlMe(OSiMe3) → AlMe + OSiMe3⁻ (X = Me)", "ωB97M-V": 1.17, "PBE0-D3(BJ)": 1.46, "r²SCAN-D4": 1.58, "B2GP-PLYP-D3(BJ)": 1.38, "CCSD(T)": 1.22}, {"member": "e⁻ + AlCl(OSiMe3) → AlCl + OSiMe3⁻ (X = Cl)", "ωB97M-V": 0.58, "PBE0-D3(BJ)": 0.91, "r²SCAN-D4": 1.04, "B2GP-PLYP-D3(BJ)": 0.84, "CCSD(T)": 0.69}], "agreement": {"margin": 0.05, "all methods": {"on_each_member's_sign": {"agree": 3, "disagree": 0}, "on_each_pair's_order": {"agree": 2, "disagree": 0, "too_close_to_tell": 1}}, "PBE0-D3(BJ) against ωB97M-V": {"on_each_member's_sign": {"agree": 3, "disagree": 0}, "on_each_pair's_order": {"agree": 2, "disagree": 0, "too_close_to_tell": 1}, "mean_difference": 0.31, "mean_absolute_difference_as_percent_of_the_mean_size": 31.4, "mean_absolute_difference_in_changes_between_members_as_percent_of_their_mean_size": 6.3}, "r²SCAN-D4 against ωB97M-V": {"on_each_member's_sign": {"agree": 3, "disagree": 0}, "on_each_pair's_order": {"agree": 2, "disagree": 0, "too_close_to_tell": 1}, "mean_difference": 0.44, "mean_absolute_difference_as_percent_of_the_mean_size": 44.6, "mean_absolute_difference_in_changes_between_members_as_percent_of_their_mean_size": 7.9}, "B2GP-PLYP-D3(BJ) against ωB97M-V": {"on_each_member's_sign": {"agree": 3, "disagree": 0}, "on_each_pair's_order": {"agree": 2, "disagree": 0, "too_close_to_tell": 1}, "mean_difference": 0.237, "mean_absolute_difference_as_percent_of_the_mean_size": 24.0, "mean_absolute_difference_in_changes_between_members_as_percent_of_their_mean_size": 7.9}, "CCSD(T) against ωB97M-V": {"on_each_member's_sign": {"agree": 3, "disagree": 0}, "on_each_pair's_order": {"agree": 2, "disagree": 0, "too_close_to_tell": 1}, "mean_difference": 0.0767, "mean_absolute_difference_as_percent_of_the_mean_size": 7.8, "mean_absolute_difference_in_changes_between_members_as_percent_of_their_mean_size": 9.5}}}, {"quantity": "the threshold at 0 K of dissociative ionisation, in eV", "methods_and_checks": ["A threshold is the least energy that an electron has to bring for the parts at rest, with no barrier or resonance calculated, and a negative one means that the step gives out energy. Single points in PySCF, in a triple-zeta basis with diffuse functions (quadruple zeta for CCSD(T)), on ωB97X-D3(BJ) structures, with a shared spin–orbit shift and, unless the value is vertical, zero-point energy. A member may never have been made. Each ion has the lowest form that any start reached. Other isomers weren't searched for, and may lie lower. The check that follows covers only the members that are marked as within it. On 16 measured thresholds of dissociative ionisation (of halomethanes, three hydrides and three carbonyls), ωB97M-V is off by a mean of 0.25 eV (2.1%), which passes the limit of 3% that was set beforehand, as do its trends."], "members": [{"member": "e⁻ + AlH(OSiMe3) → AlH⁺ + OSiMe3 + 2 e⁻ (X = H)", "ωB97M-V": 12.31, "PBE0-D3(BJ)": 12.38, "r²SCAN-D4": 12.44, "B2GP-PLYP-D3(BJ)": 12.52, "CCSD(T)": 12.62}, {"member": "e⁻ + AlMe(OSiMe3) → AlMe⁺ + OSiMe3 + 2 e⁻ (X = Me)", "ωB97M-V": 11.8, "PBE0-D3(BJ)": 11.84, "r²SCAN-D4": 11.91, "B2GP-PLYP-D3(BJ)": 12.02, "CCSD(T)": 12.12}, {"member": "e⁻ + AlCl(OSiMe3) → AlCl⁺ + OSiMe3 + 2 e⁻ (X = Cl)", "ωB97M-V": 12.76, "PBE0-D3(BJ)": 12.78, "r²SCAN-D4": 12.79, "B2GP-PLYP-D3(BJ)": 12.94, "CCSD(T)": 12.99}], "agreement": {"margin": 0.05, "all methods": {"on_each_member's_sign": {"agree": 3, "disagree": 0}, "on_each_pair's_order": {"agree": 3, "disagree": 0}}, "PBE0-D3(BJ) against ωB97M-V": {"on_each_member's_sign": {"agree": 3, "disagree": 0}, "on_each_pair's_order": {"agree": 3, "disagree": 0}, "mean_difference": 0.0433, "mean_absolute_difference_as_percent_of_the_mean_size": 0.4, "mean_absolute_difference_in_changes_between_members_as_percent_of_their_mean_size": 5.2}, "r²SCAN-D4 against ωB97M-V": {"on_each_member's_sign": {"agree": 3, "disagree": 0}, "on_each_pair's_order": {"agree": 3, "disagree": 0}, "mean_difference": 0.09, "mean_absolute_difference_as_percent_of_the_mean_size": 0.7, "mean_absolute_difference_in_changes_between_members_as_percent_of_their_mean_size": 10.4}, "B2GP-PLYP-D3(BJ) against ωB97M-V": {"on_each_member's_sign": {"agree": 3, "disagree": 0}, "on_each_pair's_order": {"agree": 3, "disagree": 0}, "mean_difference": 0.203, "mean_absolute_difference_as_percent_of_the_mean_size": 1.7, "mean_absolute_difference_in_changes_between_members_as_percent_of_their_mean_size": 4.2}, "CCSD(T) against ωB97M-V": {"on_each_member's_sign": {"agree": 3, "disagree": 0}, "on_each_pair's_order": {"agree": 3, "disagree": 0}, "mean_difference": 0.287, "mean_absolute_difference_as_percent_of_the_mean_size": 2.3, "mean_absolute_difference_in_changes_between_members_as_percent_of_their_mean_size": 9.4}}}, {"quantity": "the threshold at 0 K of dissociative attachment, with the electron on what remains, in eV", "methods_and_checks": ["A threshold is the least energy that an electron has to bring for the parts at rest, with no barrier or resonance calculated, and a negative one means that the step gives out energy. Single points in PySCF, in a triple-zeta basis with diffuse functions (quadruple zeta for CCSD(T)), on ωB97X-D3(BJ) structures, with a shared spin–orbit shift and, unless the value is vertical, zero-point energy. A member may never have been made. Each ion has the lowest form that any start reached. Other isomers weren't searched for, and may lie lower. Thresholds of attachment aren't checked against measurements."], "members": [{"member": "e⁻ + AlH(OSiMe3) → AlH⁻ + OSiMe3 (X = H)", "ωB97M-V": 4.05, "PBE0-D3(BJ)": 3.93, "r²SCAN-D4": 4.0, "B2GP-PLYP-D3(BJ)": 4.29, "CCSD(T)": 4.13}, {"member": "e⁻ + AlCl(OSiMe3) → AlCl⁻ + OSiMe3 (X = Cl)", "ωB97M-V": 3.46, "PBE0-D3(BJ)": 3.38, "r²SCAN-D4": 3.49, "B2GP-PLYP-D3(BJ)": 3.71, "CCSD(T)": 3.6}], "agreement": {"margin": 0.05, "all methods": {"on_each_member's_sign": {"agree": 2, "disagree": 0}, "on_each_pair's_order": {"agree": 1, "disagree": 0}}, "PBE0-D3(BJ) against ωB97M-V": {"on_each_member's_sign": {"agree": 2, "disagree": 0}, "on_each_pair's_order": {"agree": 1, "disagree": 0}, "mean_difference": -0.1, "mean_absolute_difference_as_percent_of_the_mean_size": 2.7, "mean_absolute_difference_in_changes_between_members_as_percent_of_their_mean_size": 6.8}, "r²SCAN-D4 against ωB97M-V": {"on_each_member's_sign": {"agree": 2, "disagree": 0}, "on_each_pair's_order": {"agree": 1, "disagree": 0}, "mean_difference": -0.01, "mean_absolute_difference_as_percent_of_the_mean_size": 1.1, "mean_absolute_difference_in_changes_between_members_as_percent_of_their_mean_size": 13.6}, "B2GP-PLYP-D3(BJ) against ωB97M-V": {"on_each_member's_sign": {"agree": 2, "disagree": 0}, "on_each_pair's_order": {"agree": 1, "disagree": 0}, "mean_difference": 0.245, "mean_absolute_difference_as_percent_of_the_mean_size": 6.5, "mean_absolute_difference_in_changes_between_members_as_percent_of_their_mean_size": 1.7}, "CCSD(T) against ωB97M-V": {"on_each_member's_sign": {"agree": 2, "disagree": 0}, "on_each_pair's_order": {"agree": 1, "disagree": 0}, "mean_difference": 0.11, "mean_absolute_difference_as_percent_of_the_mean_size": 2.9, "mean_absolute_difference_in_changes_between_members_as_percent_of_their_mean_size": 10.2}}}]}